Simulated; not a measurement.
{"formula": "Cu2HgSiTe3S", "space_group": "Cm", "property": "Pockels effect", "method": {"name": "r²SCAN perturbation theory for χ⁽²⁾, the Raman tensors and the Born charges, and r²SCAN+rVV10 finite displacements for the vibrations at Γ, in a clamped cell at 0 K and at low optical frequency", "program": "The DFT code, with our own scripts for combining those by Veithen, Gonze and Ghosez's formula", "known_error": "The error of these figures isn't known, since our tests against measurement counted no such run."}, "notes": ["Copper's filled 3d levels lie too high in r²SCAN, which often makes the gap far too narrow, so the electrons' response may be several times too large.", "The values leave out spin–orbit coupling.", "The remaining notes are on the crystal's structure and ground state.", "r²SCAN+rVV10 puts Cu's and Ag's filled d levels too high, so such a compound's gap is typically 0.6 to 1.1 eV too narrow, and can close."], "caution": "Some of these results are doubtful; see the notes after them.", "structure": {"cell": {"a": 8.411, "b": 8.466, "c": 7.002, "beta": 125.91}, "sites": [["Cu", "4b", 0, 0.2233, 0], ["Hg", "2a", 0.5018, 0, 0.4775], ["Si", "2a", 0.0093, 0, 0.455], ["Te", "2a", 0.6353, 0, 0.1895], ["Te", "4b", 0.1296, 0.2261, 0.7465], ["S", "2a", 0.0992, 0, 0.2227]], "relaxed_in": "r²SCAN+rVV10", "starting_structure": "a calculated one from the Open Quantum Materials Database"}, "values": {"largest_r_pm_per_V": null, "largest_n3r_pm_per_V": null, "largest_n3r_over_the_permittivity_along_the_field_pm_per_V": null}, "ground_state": {"method": "r²SCAN+rVV10", "program": "dft", "energy_above_hull_meV_per_atom": 45, "magnetic_order": "none"}, "notes_on_the_results": {"notes": ["This run failed a check, so its figures are only in these notes, as calculated, and aren't given as values. In r²SCAN+rVV10 the gap is only 0.22 eV, under our limit of 0.3 eV, below which a response of third order may be far off. In r²SCAN+rVV10 the least direct gap is only 0.36 eV, under our limit of 0.7 eV, below which a response of third order depends strongly on the gap, and may not be converged.", "The electrons' response keeps r²SCAN's own gap, which is about 0.2 eV on its k-mesh, though a mesh can miss the band edges. The cell is clamped, as above its acoustic resonances, so the part that a piezoelectric strain adds is left out.", "r in pm/V, with its electrons' and its ions' parts in brackets, and x along a, y along b and z normal to both: r₄₂ = −12.1 (−10.6, −1.41), r₁₁ = +10.6 (+2.61, +7.98), r₅₁ = +9.29 (+4.70, +4.59), r₁₃ = +7.67 (+4.98, +2.69), r₂₃ = −7.25 (−8.95, +1.70), r₃₁ = +6.83 (+2.47, +4.35), and the other independent entries are smaller.", "The largest coefficient for any polarisation of the light and direction of the field is 20.3 pm/V, for light polarised at θ = 54° from z and φ = 0° from x, and a field at θ = 63° from z and φ = 0° from x. The clamped permittivity along that field is 17.5.", "Of that coefficient, taken as positive, the electrons give +8.82 pm/V and the ions +11.5. The ions' largest part comes from the vibration at 29 cm⁻¹ (+9.55 pm/V, with its kinetic energy 59% on Hg, 26% on Te and 13% on Cu).", "The electrons' refractive index n at low frequency is 3.311 for light polarised at θ = 73° from z and φ = 180° from x; 3.430 at θ = 17° from z and φ = 0° from x; 3.730 along b (x lies along a, and z is normal to a and b). A field E changes the refractive index n by −n³rE/2.", "The product n³r reaches 791 pm/V, for about the same light and field as r.", "The ratio of n³r to the clamped permittivity along the field reaches 45.9 pm/V, for light polarised at θ = 52° from z and φ = 0° from x, and a field at θ = 51° from z and φ = 0° from x. There n is 3.389, the clamped permittivity is 16.8, and r is 19.8 pm/V, of which the electrons give +8.99 pm/V and the ions +10.8. The ions' largest part comes from the vibration at 29 cm⁻¹ (+8.62 pm/V, with its kinetic energy 59% on Hg, 26% on Te and 13% on Cu)."]}, "run_times": {"this_property": ["r²SCAN DFPT Raman tensors and χ⁽²⁾ with their ground state (8 atoms, 4×4×4 k-mesh, 294-point k-mesh for the density and further k-points of its own for the field's response): 23 min on 16 vCPUs (AMD EPYC).", "r²SCAN+rVV10 finite-difference Γ-point phonons with their ground state (8 atoms, 200 k-points): 4.8 min on 16 vCPUs (AMD EPYC).", "r²SCAN DFPT permittivity and Born charges with their ground state (8 atoms, 200 k-points, further k-points of its own for the field's response): 2.5 min on 16 vCPUs (AMD EPYC).", "Together these used 8.1 vCPU-hours."]}}